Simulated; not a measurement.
{"formula": "SiAs4Te7", "space_group": "P-3m1", "property": "dielectric response", "method": {"name": "r²SCAN perturbation theory for the field, and r²SCAN+rVV10 finite displacements for the vibrations, at 0 K", "program": "dft", "known_error": "In our tests against measurements, in r²SCAN, electronic permittivities were typically 5% off (81 crystals)."}, "notes": ["The remaining notes are on the crystal's structure and ground state.", "With spin–orbit coupling a gap in r²SCAN+rVV10 is usually too narrow, so it needn't be nearer the real one than the gap without."], "caution": "Some of these results are doubtful; see the notes after them.", "values": {"static_permittivity": null, "electronic_permittivity": null, "ionic_permittivity": null, "refractive_index": null, "principal_refractive_indices": null, "birefringence": null, "reflectance_below_the_gap": null, "electronic_polarisability_Å3_per_formula_unit": null, "static_permittivity_tensor": null, "electronic_permittivity_tensor": null, "born_charges_e": null, "infrared_active_frequencies_cm-1": null, "permittivity_that_each_adds": null, "other_optical_frequencies_cm-1": null, "highest_polar_longitudinal_frequency_cm-1": null}, "structure": {"cell": {"a": 4.054, "c": 23.081}, "sites": [["Si", "1a", 0, 0, 0], ["As", "2d", "1/3", "2/3", 0.1527], ["As", "2d", "1/3", "2/3", 0.4203], ["Te", "1b", 0, 0, 0.5], ["Te", "2c", 0, 0, 0.2212], ["Te", "2d", "1/3", "2/3", 0.6486], ["Te", "2d", "1/3", "2/3", 0.9291]], "relaxed_in": "r²SCAN+rVV10", "starting_structure": "a calculated one from the Alexandria database"}, "ground_state": {"method": "r²SCAN+rVV10", "program": "dft", "energy_above_hull_meV_per_atom": 73, "magnetic_order": "none"}, "notes_on_the_results": {"notes": ["The numbers that follow are only as calculated, and are too unsure to count as results. In r²SCAN+rVV10 the least direct gap is only 0.21 eV, under our limit of 0.3 eV, below which the response to a field may not be converged.", "Electronic permittivity ε∞, with the ions held: 98.40 in the plane of a and b and 51.74 along c, with a mean of 82.84. Well below the gap and above the vibrations, the mean gives a refractive index of 9.102, and the birefringence is 2.727, with the lower index for a field along c. The least direct gap is only 0.21 eV in r²SCAN, whose gaps are usually too narrow, so the electronic permittivity and the figures that follow from it may be too large. In our tests r²SCAN's ε∞ was 7% above measurement in GaAs, but 29% in Cu₂O, whose band edge has d states.", "Born charges in e, as means over directions, with their range over an element's sites: Si +8.07, As +8.77 to +11.19, Te −8.07 to −4.79.", "The static permittivity is too unsure to count as a result. A vibration at Γ is imaginary, at 72i cm⁻¹, so in r²SCAN+rVV10 the crystal would distort, unless zero-point motion or heat holds it. The ions' response holds only at a minimum. Moving the atoms along the vibration at 72i cm⁻¹ would lower the space group to Cm or C2, or further, depending on how its components are combined. From the electrons and the real vibrations alone, the static permittivity would be 315 in the plane of a and b and 67.4 along c, with a mean of 233.", "Optical vibrations at Γ, without the longitudinal shift, run from 72i to 254 cm⁻¹, and number 33. The lowest optical vibration's kinetic energy is 64% As, 24% Te and 12% Si, and the highest one's 87% Si. With the field that a long polar wave brings, the highest frequency in any direction is 256 cm⁻¹.", "By site, the lowest vibration's kinetic energy is 56% As1 and 12% Si.", "Spin–orbit coupling closes the gap in r²SCAN+rVV10, so these values, which leave it out, may be far off.", "The remaining notes are on the crystal's structure and ground state.", "In r²SCAN+rVV10, a gap as narrow as this crystal's is often half the real one, or less."]}, "run_times": {"this_property": ["r²SCAN+rVV10 finite-difference Γ-point phonons with their ground state (12 atoms, 144 k-points): 2.5 min on 16 vCPUs (AMD EPYC).", "r²SCAN DFPT permittivity and Born charges with their ground state (12 atoms, 144 k-points, 900-point k-mesh for the density and further k-points of its own for the field's response): 6.8 min on 16 vCPUs (AMD EPYC).", "Together these used 2.5 vCPU-hours."]}}